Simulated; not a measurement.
{"formula": "Tl2TiF6", "space_group": "P-3m1", "property": "Seebeck coefficient against doping and temperature", "of": {"carriers": "electrons"}, "method": {"name": "Boltzmann equation at a constant relaxation time, on r²SCAN's bands with spin–orbit coupling", "program": "The DFT code and BoltzTraP2 26.3.1", "known_error": "In our only tests with gaps over 1 eV in r²SCAN, on three oxides and TiCoSb, whose gaps reach 2.2 eV, it fell short of all 14 measured coefficients, typically by a third."}, "notes": ["BoltzTraP2 interpolated the bands from 162 k-points that symmetry leaves distinct, and misses further points near the edges by about 1 meV.", "Each mass is that of one parabolic band with as many electrons and the same conductivity or Seebeck coefficient.", "The values without an axis are for grains of all orientations side by side.", "While one sign of carrier conducts, the coefficient depends on how the relaxation time changes with energy, and not on its length. The second set of values has scattering in proportion to the density of states, which in doped crystals missed measurements by more, nearly always falling short, and sometimes had the wrong sign.", "Doping only moves the Fermi level in the static crystal's bands, which is crude at 10²¹ per cm³. Phonon drag and polarons are left out, and whether the crystal can be so doped or so heated isn't calculated.", "The remaining notes are on the crystal's structure and ground state.", "The gap of a halide in r²SCAN is typically 25 to 35% too narrow, by our tests."], "caution": "Some of these results are doubtful; see the notes after them.", "structure": {"cell": {"a": 5.923, "c": 4.777}, "sites": [["Tl", "2d", "1/3", "2/3", 0.311], ["Ti", "1a", 0, 0, 0], ["F", "6i", 0.1515, 0.8485, 0.7797]], "relaxed_in": "r²SCAN", "starting_structure": "a calculated one from the Materials Project"}, "values": {"net_doping_per_cm3": [1e+18, 1e+19, 1e+20, 1e+21], "seebeck_coefficient_microvolt_per_K": {"300 K": [-852, -654, -456, -263], "600 K": [-895, -696, -498, -299], "900 K": [-905, -706, -508, -308]}, "seebeck_coefficient_with_scattering_by_density_of_states_microvolt_per_K": {"300 K": [-732, -534, -338, -156], "600 K": [-840, -642, -444, -247], "900 K": [-874, -676, -478, -279]}, "seebeck_coefficient_by_axis_microvolt_per_K": {"a": {"300 K": [-856, -658, -460, -265], "600 K": [-896, -697, -499, -299], "900 K": [-905, -707, -508, -308]}, "c": {"300 K": [-824, -626, -430, -245], "600 K": [-889, -691, -492, -294], "900 K": [-902, -704, -505, -305]}}, "conductivity_over_relaxation_time_1e18_per_ohm_m_s": {"300 K": [0.0016, 0.016, 0.16, 1.5], "600 K": [0.00086, 0.0086, 0.086, 0.84], "900 K": [0.00058, 0.0058, 0.058, 0.56]}, "conductivity_over_relaxation_time_by_axis_1e18_per_ohm_m_s": {"a": {"300 K": [0.0021, 0.021, 0.21, 2.0], "600 K": [0.0011, 0.011, 0.11, 1.1], "900 K": [0.00077, 0.0077, 0.077, 0.75]}, "c": {"300 K": [0.00062, 0.0062, 0.061, 0.54], "600 K": [0.0003, 0.003, 0.03, 0.29], "900 K": [0.0002, 0.002, 0.02, 0.19]}}, "fermi_level_above_the_conduction_band_bottom_eV": {"300 K": [-0.19, -0.13, -0.07, -0.01], "600 K": [-0.45, -0.33, -0.21, -0.09], "900 K": [-0.72, -0.54, -0.36, -0.18]}, "conductivity_mass_in_electron_masses": {"300 K": [18, 18, 18, 19], "600 K": [33, 33, 33, 34], "900 K": [49, 49, 49, 50]}, "seebeck_mass_in_electron_masses": {"300 K": [16, 16, 16, 16], "600 K": [11, 11, 11, 11], "900 K": [8.0, 8.0, 8.0, 7.8]}, "highest_power_factor_over_relaxation_time_1e10_W_per_m_K2_s": {"300 K": 10, "600 K": 7.4, "900 K": 5.3}, "doping_at_that_power_factor_per_cm3": {"300 K": 1e+21, "600 K": 1e+21, "900 K": 1e+21}, "seebeck_coefficient_at_that_power_factor_microvolt_per_K": {"300 K": -263, "600 K": -299, "900 K": -308}, "gap_of_these_bands_eV": 4.11}, "ground_state": {"method": "r²SCAN", "program": "dft", "energy_above_hull_meV_per_atom": 0, "magnetic_order": "none"}, "notes_on_the_results": {"notes": ["The electrons are so heavy that they may hop rather than move in bands, which the calculation assumes.", "The bands have a gap of 4.11 eV, against a gap of 4.12 eV without spin–orbit coupling.", "Within 0.3 eV of their bottom, the conduction bands have minima at Γ (one valley) and at Γ (one valley, shared by 2 bands, 0.04 eV higher).", "The highest power factor is sought among the dopings of 10¹⁷ to 10²¹ per cm³ that give the coefficient the carriers' own sign, and leave the Fermi level within 0.5 eV of the gap. At 300, 600 and 900 K it is still rising at one of those limits."]}, "run_times": {"this_property": ["r²SCAN+SOC single point with band energies, 2 runs (9 atoms, 80 k-points): 8 s (bands at 51 k-points) and 13 s (bands at 151 k-points) on 16 vCPUs (AMD EPYC).", "BoltzTraP2, band interpolation and Boltzmann transport (9 atoms, 6 bands, 162 irreducible k-points): 4 s on 4 vCPUs (Intel Xeon).", "BoltzTraP2, band interpolation and search for valleys (9 atoms, 6 bands, 162 irreducible k-points): 2 s on 4 vCPUs (Intel Xeon).", "Together these used 6.0 vCPU-minutes."]}}